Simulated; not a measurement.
{"formula": "Rb4ScPu3S8", "space_group": "R-3m", "property": "band gap", "method": {"name": "HSE06, without phonons or spin–orbit coupling", "program": "dft", "known_error": "We have no test on such magnets, and in our tests on four magnetic dioxides of actinides HSE06 missed the measured gap by 0.3 eV on average."}, "notes": ["Whether the gap is direct is left open, since the calculated cell is nearly 4 copies of a smaller one, whose bands it folds together.", "Spin–orbit coupling, which is left out, splits a partly filled f shell, and may change this gap markedly.", "The remaining notes are on the crystal's structure and ground state.", "A partly filled 5f shell has several states in r²SCAN, and a calculation can end in one that is up to 0.1 eV per atom above the lowest, with another gap and another ranking of the magnetic orders.", "r²SCAN puts the filled 5f levels of plutonium too high and the empty ones too low, so the real gap may be much wider than r²SCAN's.", "r²SCAN+rVV10 can choose the wrong magnetic order, or give one to a crystal that really has none."], "caution": "The crystal's structure or ground state is in some doubt; see the notes after the results.", "structure": {"cell": {"a": 8.153, "c": 22.72}, "sites": [["Rb", "3a", 0, 0, 0], ["Rb", "9e", 0.5, 0, 0], ["Sc", "3b", 0, 0, 0.5], ["Pu", "9d", 0.5, 0, 0.5], ["S", "6c", 0, 0, 0.2328], ["S", "18h", 0.1588, 0.8412, 0.5634]], "relaxed_in": "r²SCAN+rVV10", "starting_structure": "a calculated one from the Alexandria database"}, "values": {"band_gap_eV": 2.15, "gap_type": null, "least_direct_gap_eV": null, "band_gap_with_spin_orbit_eV": null}, "ground_state": {"method": "r²SCAN+rVV10", "program": "dft", "energy_above_hull_meV_per_atom": 7, "band_gap_eV": 0.7, "band_gap_with_spin_orbit_eV": 0.6, "magnetic_order": "ferromagnetic", "kind_of_order_is_decided_in_this_method": false}, "notes_on_the_results": {"notes": ["HSE06 with spin–orbit coupling isn't set up here for magnets. The change that the coupling makes in r²SCAN+rVV10 would leave a gap of 2.05 eV, but what it does to this partly filled shell there needn't hold in HSE06.", "The remaining notes are on the crystal's structure and ground state.", "The ground state's moments on plutonium are the spins alone, without the orbital moments that spin–orbit coupling brings. The real moments on plutonium, and their order, may be quite different, or they may vanish.", "The magnetic order is undecided, since the lowest states are too close to rank with confidence."]}, "run_times": {"this_property": ["HSE06 single point with band energies, 2 runs (16 atoms, 16 k-points, bands at 3 k-points, spin-polarised): 4.0 to 4.8 min each on 16 vCPUs (Intel Xeon).", "PBEsol+U single point, 2 runs (16 atoms, 9 k-points, spin-polarised): 10 to 27 s each on 4 vCPUs (Intel Xeon).", "PBEsol+U search for the lowest filling of the orbitals (16 atoms, 9 k-points, spin-polarised, light settings): 1.8 min on 4 vCPUs (Intel Xeon).", "Together these used 2.5 vCPU-hours."]}}